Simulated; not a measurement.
{"property": "XPS core-level shifts at a defect", "host": "4H-SiC", "formula": "SiC", "space_group": "P6_3mc", "defect": "a vacancy of Si next to an interstitial F", "symbol": "v_Si–F_i(-3)", "charge": -3, "series": ["Core-level shifts of F in 4H-SiC", "Core-level shifts of the host's atoms around an interstitial guest next to a vacancy of Si in 4H-SiC"], "method": "Every value is calculated by DFT, and not measured, in the plane-wave PAW program VASP 6.6.1. The cell has 160 sites, on a lattice from r²SCAN in our DFT code, with one mean-value k-point, a cutoff of 410 eV and the PAW files C, F and Si_GW. The start is the lowest state of this charge in an earlier search of many sites, shapes and spins, in r²SCAN and HSE06. Its relaxation is in the meta-GGA r²SCAN, as a closed shell. That state's bonds, charges and core levels are used to choose at most three atoms, within 5.5 Å of the defect. On that structure, r²SCAN, the screened hybrid HSE06 and the GGA PBEsol give each one's binding energy as the difference of two total energies (ΔSCF), without and with a whole core hole. Its electron leaves the cell, the valence electrons relax, and the atoms and the other core electrons are held. The hole has no spin, and there is no spin–orbit coupling. Such an energy holds a constant of the PAW file, so only its shift is given, from a reference in the same supercell. Our own code aligns each cell with the perfect one by its far atoms' core levels, and takes out the potential of a charged defect's images, as Kumagai and Oba's point charges (Phys. Rev. B 89, 195205) in the crystal's calculated static permittivity. Bader charges are from critic2, with the smooth valence density summed in the whole density's basins, so they can differ from all-electron ones. The warm-ups start from neutral atoms' density, which in a charged cell draws a harmless warning from VASP's mixer (BRMIX).", "definitions": "A positive shift is to a higher binding energy. It's that between two peaks of one sample, with one Fermi level, in the limit of few defects. A defect that moves the Fermi level also moves all the peaks together, which isn't counted. A charged defect's own potential is counted, with no screening by free carriers or by a nearby defect of the other sign. The initial-state part is from the Kohn–Sham core level in the ground state, and the screening part is the rest, which is negative where the electrons screen the hole better than at the reference. The final state is the one that an SCF with a closed shell reached, and there are no satellites, widths or intensities. Few atoms lie beside a dilute defect, so a shift doesn't show that its peak could be seen. A small v is a vacancy.", "lab_check": "This method missed its lab check, whose mark was a mean miss of 25%. On 36 shifts of a host's atom with one or two known bonds changed, r²SCAN's mean miss was 0.63 eV, or 56% of the measured shifts' mean size (59% in HSE06 and 52% in PBEsol). Of the 34 that were measured at 0.3 eV or more, it gave 33 the right sign and 1 almost no shift, but it gave the smaller shift of Si–H in silicon the wrong sign. All are lines of O, C, Si, Ge or As, so no metal's line was checked, and none was measured at a lone defect in a bulk crystal. They are of the same bond at a surface, at an interface or in a film, where its strain, screening and charge differ. Our shift was too large in 13 of the 14 where our defect was charged (mostly O–H), and too small in 15 of the 22 where it was neutral. On 6 shifts between two forms of a guest, mostly in heavily doped or implanted samples, r²SCAN's mean miss was 2.55 eV (89%), with every sign right. Most of that miss is from two shifts in SiO₂ between forms of opposite charge, which it made about 2.5 times too large.", "known_error": "In our tests in r²SCAN, a cell about twice as large moved 35 shifts at 16 charged defects by a mean 0.02 eV (1.5% of their mean size) and at most 0.08, and 12 shifts at 6 neutral ones by a mean 0.04 eV (6%) and at most 0.15, at a deep defect in silicon. A cutoff of 600 eV with harder PAW files for the light elements moved 20 shifts by a mean 0.01 eV (0.7%). Like atoms' core levels in the perfect cells differ by up to 0.04 eV, and mostly by under 0.01, so a shift of under 0.1 eV means little. Searching 61 defects again, with three times the random moves, found a lower state at 7 of their 183 stable charges (4%).", "lines": [{"line": "F 1s", "atom": "F1", "which": "the defect's own F", "neighbours_in_r²SCAN": "1 C at 1.42 Å", "Bader_charge_in_r²SCAN_e": -0.67, "against": "the line of F_C(+1) in the same crystal", "shift_eV": {"r²SCAN": -4.13, "HSE06": -4.08, "PBEsol": -3.85}, "agreement_between_methods": "The three methods agree on the sign. They span 0.28 eV, or 7% of their mean size.", "parts_in_r²SCAN_eV": {"initial_state": -4.0, "screening": -0.13}, "alignment_and_images_included_in_r²SCAN_eV": -1.41, "reference_sites_in_r²SCAN": [{"neighbours": "2 Si at 1.79 to 1.80 Å", "Bader_charge_e": -0.99}]}, {"line": "C 1s", "atom": "C2", "which": "the C whose bonds the defect changes most, or one of several such, which is on or near a site of its own, 1.4 Å from the nearest part of the defect", "neighbours_in_r²SCAN": "1 F at 1.42 Å and 3 Si at 1.86 to 1.89 Å", "Bader_charge_in_r²SCAN_e": -1.49, "against": "the line of C on the same kind of site in the perfect crystal", "shift_eV": {"r²SCAN": 0.56, "HSE06": 0.6, "PBEsol": 0.5}, "shift_from_the_mean_line_of_all_its_sites_eV": {"r²SCAN": 0.54, "HSE06": 0.57, "PBEsol": 0.48}, "agreement_between_methods": "The three methods agree on the sign. They span 0.10 eV, or 18% of their mean size.", "parts_in_r²SCAN_eV": {"initial_state": 0.36, "screening": 0.2}, "alignment_and_images_included_in_r²SCAN_eV": -1.06, "reference_sites_in_r²SCAN": [{"is_this_atom's": true, "share": 0.5, "neighbours": "4 Si at 1.88 to 1.90 Å", "Bader_charge_e": -2.73, "shift_from_the_mean_eV": -0.03}, {"share": 0.5, "neighbours": "4 Si at 1.89 Å", "Bader_charge_e": -2.73, "shift_from_the_mean_eV": 0.03}]}, {"line": "C 1s", "atom": "C4", "which": "of the C at and around the defect, the one with the largest initial-state shift, which is on or near a site of its own, 2.5 Å from the nearest part of the defect", "neighbours_in_r²SCAN": "3 Si at 1.76 to 1.77 Å", "Bader_charge_in_r²SCAN_e": -2.62, "against": "the line of C on the same kind of site in the perfect crystal", "shift_eV": {"r²SCAN": -3.16, "HSE06": -3.22, "PBEsol": -2.98}, "shift_from_the_mean_line_of_all_its_sites_eV": {"r²SCAN": -3.19, "HSE06": -3.24, "PBEsol": -3.01}, "agreement_between_methods": "The three methods agree on the sign. They span 0.24 eV, or 8% of their mean size.", "parts_in_r²SCAN_eV": {"initial_state": -2.96, "screening": -0.2}, "alignment_and_images_included_in_r²SCAN_eV": -1.03, "reference_sites_in_r²SCAN": [{"is_this_atom's": true, "share": 0.5, "neighbours": "4 Si at 1.88 to 1.90 Å", "Bader_charge_e": -2.73, "shift_from_the_mean_eV": -0.03}, {"share": 0.5, "neighbours": "4 Si at 1.89 Å", "Bader_charge_e": -2.73, "shift_from_the_mean_eV": 0.03}]}], "structure_in_r²SCAN": {"shape": "One F lies 0.67 Å from a 4-fold site of Si, with 1 C at 1.42 Å. The site of Si that holds F is of kind 1 of 2, which has 4 C at 1.88 to 1.89 Å in the perfect crystal.", "largest_force_eV_per_Å": 0.03, "triplet_above_the_closed_shell_at_this_structure_and_k_point_eV": 1.39, "nearest_and_most_shifted_atoms": {"columns": "atom, x, y and z (Å from the defect's middle), Bader charge (e), and initial-state shift (eV; C 1s, F 1s and Si 2p) from its own site in the perfect crystal, or for one of the defect's own atoms from its reference", "rows": ["F1 0.000 0.000 0.000 -0.67 -4.00", "C2 0.046 -1.317 -0.537 -1.49 +0.36", "C3 0.050 0.674 2.378 -2.61 -2.81", "C4 -1.740 1.695 -0.579 -2.62 -2.96", "C5 1.828 1.687 -0.572 -2.62 -2.93", "Si6 -1.523 -2.060 0.153 +2.74 -1.06", "Si7 1.618 -2.039 0.158 +2.74 -1.10", "Si8 0.049 -1.141 -2.418 +2.72 -1.07", "C9 0.047 0.649 -2.981 -2.71 -1.10", "Si10 -1.465 -0.203 2.679 +2.75 -1.43", "Si11 -3.008 0.690 0.132 +2.75 -1.50", "Si12 1.562 -0.201 2.685 +2.75 -1.45", "Si13 -1.512 1.556 -2.322 +2.73 -1.60", "Si14 3.104 0.692 0.138 +2.75 -1.50", "Si15 1.607 1.555 -2.319 +2.74 -1.60", "C16 -1.490 -2.006 2.034 -2.74 -0.88", "Si17 0.047 2.416 2.679 +2.75 -1.52", "Si18 -1.495 3.291 0.134 +2.75 -1.57", "Si19 1.592 3.290 0.136 +2.75 -1.56"]}, "references": {"F_C(+1)": "One F lies 0.86 Å from a 4-fold site of C, with 2 Si at 1.79 to 1.80 Å. The site of C that holds F is of kind 2 of 2, which has 4 Si at 1.89 Å in the perfect crystal."}, "primitive_cell_Å": ["3.0779 0.0000 0.0000", "-1.5390 2.6655 0.0000", "0.0000 0.0000 10.0772"], "supercell_matrix": [[0, 4, 0], [2, -1, -1], [-5, -2, 0]], "nearest_image_Å": 12.3}, "run_times": ["r²SCAN relaxation in VASP, with core levels and a triplet's single point, 2 runs (160 atoms): 442 to 634 s each on 16 vCPUs (AMD EPYC, Intel Xeon).", "r²SCAN relaxation of the perfect cell in VASP, with core levels and Bader charges (160 atoms): 369 s on 16 vCPUs (AMD EPYC).", "r²SCAN single point in VASP, and its Bader charges in critic2, 3 runs (160 atoms): 179 to 228 s each on 16 vCPUs (AMD EPYC).", "r²SCAN single points without a core hole and with each, in VASP, from a semilocal warm-up, 3 runs (160 atoms): 388 to 752 s each on 16 vCPUs (AMD EPYC).", "HSE06 single point without a core hole, in VASP, from a semilocal warm-up, 3 runs (160 atoms): 336 to 651 s each on 16 vCPUs (AMD EPYC, Intel Xeon).", "HSE06 single point with a core hole, in VASP, from a semilocal warm-up, 6 runs (160 atoms): 412 to 792 s each on 16 vCPUs (AMD EPYC).", "PBEsol single points without a core hole and with each, in VASP, from a semilocal warm-up, 3 runs (160 atoms): 192 to 351 s each on 16 vCPUs (AMD EPYC, Intel Xeon).", "PBEsol single point without a core hole, in VASP, from a semilocal warm-up (160 atoms): 72 s on 16 vCPUs (AMD EPYC)."]}